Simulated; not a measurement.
{"formula": "AgBiF4", "space_group": "I4_1md", "property": "refractive index and optical absorption", "method": {"name": "r²SCAN by independent particles, moved to HSE06's gap, without excitons, local fields, phonons or spin–orbit coupling", "program": "dft", "known_error": "In our tests on 54 crystals with direct gaps over 1.2 eV, it missed the refractive index measured below the gap by 3% on average, while Abbe numbers were about a quarter too high, and absorption near the edge was often only half the measured."}, "notes": ["If p, d or f levels of Bi form a band edge, spin–orbit coupling mixes them, which can brighten a weak or forbidden transition, though not one that parity forbids.", "The onsets share the error of HSE06's gap. In our tests on 56 compounds of Tl, Pb or Bi, HSE06 without spin–orbit coupling missed the measured gap by 0.5 eV on average, and was usually too wide.", "Coordinates of k are in the reciprocal axes of the conventional cell.", "The remaining notes are on the crystal's structure and ground state.", "r²SCAN puts Cu's and Ag's filled d levels too high, so such a compound's gap is typically 1 to 2 eV too narrow, and can close.", "With spin–orbit coupling a gap in r²SCAN is usually too narrow, so it needn't be nearer the real one than the gap without."], "caution": "Some of these results are doubtful; see the notes after them.", "structure": {"cell": {"a": 7.656, "c": 7.494}, "sites": [["Ag", "4a", 0, 0, 0], ["Bi", "4a", 0, 0, 0.4922], ["F", "8b", 0, 0.1878, 0.2765], ["F", "8b", 0, 0.2035, 0.7362]], "relaxed_in": "r²SCAN", "starting_structure": "a calculated one from the Alexandria database"}, "values": {"refractive_index_at_long_wavelengths": 1.66, "electronic_permittivity": 2.76, "refractive_index_at_589_nm": 1.69, "refractive_index_at_589_nm_by_polarisation": {"across c": 1.68, "along c": 1.7}, "birefringence_at_long_wavelengths": 0.025, "birefringence_at_589_nm": 0.025, "abbe_number": 35, "onset_of_direct_absorption_at_1_per_μm_eV": 4.93, "onset_above_band_gap_eV": 0.15, "onset_of_direct_absorption_at_10_per_μm_eV": 5.44, "direct_absorption_at_589_nm_per_μm": 0, "efficiency_of_an_ideal_solar_cell_0.5_μm_thick_by_direct_absorption_percent": 0.0}, "ground_state": {"method": "r²SCAN", "program": "dft", "energy_above_hull_meV_per_atom": 92, "magnetic_order": "none"}, "notes_on_the_results": {"notes": ["Every transition is moved up by 1.43 eV, which makes the least direct gap 4.93 eV, as in HSE06. The band gap in HSE06 is 4.78 eV, and without phonons nothing is absorbed between the two.", "The transition across r²SCAN's least direct gap, at the zone-boundary point k = (0.5, 0, 0.5), is weak: its Kane energy 2|p|²/m is 0.15 eV, as a mean over polarisations (0.22 across c and 0.00 along c). The first transition at that point whose mean Kane energy is 1 eV or more lies 2.26 eV higher.", "The polarisations' onsets lie close together: their spread, from where one reaches 1 per μm to where all do, is 0.01 eV.", "Up to 12 eV, the mean ε₂, smoothed by 0.1 eV, has 5 peaks, of which the lowest in energy and the most prominent are 1.7 at 6.0 eV, 3.9 at 7.3 eV, 2.1 at 8.3 eV and 2.8 at 9.6 eV.", "Spin–orbit coupling, which is left out, narrows the least direct gap by 0.77 eV, and may move the onsets by as much.", "The remaining notes are on the crystal's structure and ground state.", "Another structure of this formula, one from Alexandria in space group P4/mmm, lies 73 meV per atom below the crystal."]}, "run_times": {"this_property": ["HSE06 single point with band energies (12 atoms, 3×3×3 k-mesh, bands at 6 k-points): 29 s on 16 vCPUs (AMD EPYC).", "r²SCAN single point with independent-particle optics (12 atoms, 72 k-points, 36-point k-mesh for the optics, 106 bands, k·p interpolation between the k-points): 43 s on 4 vCPUs (AMD EPYC).", "r²SCAN single point with independent-particle optics (12 atoms, 72 k-points, 1 k-point for the optics, 24 empty bands): 14 s on 4 vCPUs (AMD EPYC).", "Together these used 12 vCPU-minutes."]}}